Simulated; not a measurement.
{"formula": "Ca3Cu11", "space_group": "Immm", "property": "electric field gradients and quadrupole couplings", "method": {"name": "r²SCAN", "program": "dft", "known_error": "In our tests on 74 crystals, 83 quadrupole couplings of various elements lay typically 10% from the measured ones, and within 25% four times in five, though small ones can be far off."}, "notes": ["The gradients are for atoms at rest. Vzz is the tensor's principal value of largest size. A coupling is the size of eQVzz/h, for the isotope's tabulated quadrupole moment Q (Stone, IAEA, INDC(NDS)-0833, 2021). A site's number counts its element's sites in the structure's order."], "caution": "Some of these results are doubtful; see the notes after them.", "structure": {"cell": {"a": 4.072, "b": 9.31, "c": 12.145}, "sites": [["Ca", "2a", 0, 0, 0], ["Ca", "4i", 0, 0, 0.3067], ["Cu", "2d", 0.5, 0, 0.5], ["Cu", "4h", 0, 0.2122, 0.5], ["Cu", "8l", 0, 0.2787, 0.107], ["Cu", "8l", 0, 0.3077, 0.3063]], "relaxed_in": "r²SCAN", "starting_structure": "a calculated one from the Alexandria database"}, "values": {"sites": {"Ca1": {"Vzz_1e21_V_per_m2": -3.04, "asymmetry": 0.14, "isotope": "43Ca", "quadrupole_coupling_size_MHz": 3.0, "highest_NQR_line_MHz": 0.641}, "Ca2": {"Vzz_1e21_V_per_m2": -1.92, "asymmetry": 0.75, "isotope": "43Ca", "quadrupole_coupling_size_MHz": 1.89, "highest_NQR_line_MHz": 0.381}, "Cu1": {"Vzz_1e21_V_per_m2": -5.2, "asymmetry": 0.25, "Vzz_axis": "along b", "isotope": "63Cu", "quadrupole_coupling_size_MHz": 27.7, "highest_NQR_line_MHz": 14.0}, "Cu2": {"Vzz_1e21_V_per_m2": 3.31, "asymmetry": 0.41, "Vzz_axis": "along b", "isotope": "63Cu", "quadrupole_coupling_size_MHz": 17.6, "highest_NQR_line_MHz": 9.05}, "Cu3": {"Vzz_1e21_V_per_m2": 5.0, "asymmetry": 0.22, "Vzz_axis": "at 82° to its shortest bond (to Cu)", "isotope": "63Cu", "quadrupole_coupling_size_MHz": 26.6, "highest_NQR_line_MHz": 13.4}, "Cu4": {"Vzz_1e21_V_per_m2": 4.38, "asymmetry": 0.21, "Vzz_axis": "along b", "isotope": "63Cu", "quadrupole_coupling_size_MHz": 23.3, "highest_NQR_line_MHz": 11.7}}}, "ground_state": {"method": "r²SCAN", "program": "dft", "energy_above_hull_meV_per_atom": 61, "magnetic_order": "none"}, "notes_on_the_results": {"notes": ["By Löwdin's projections, Cu1's d orbitals hold 9.80 electrons, and dxy + dx²−y² − (dxz + dyz)/2 − dz² is +0.02, with z along the axis of Vzz; Cu3's d orbitals hold 9.79 electrons, and dxy + dx²−y² − (dxz + dyz)/2 − dz² is −0.01, with z along the axis of Vzz; Cu4's d orbitals hold 9.80 electrons, and dxy + dx²−y² − (dxz + dyz)/2 − dz² is −0.02, with z along the axis of Vzz. These counts move charge from anions to cations, so they compare only between sites with like neighbours, and to about 0.03 electron. A positive imbalance makes Vzz more positive, but uneven p orbitals, which aren't counted, often outweigh it.", "At Ca1 and Ca2, a coarser mesh of k-points may change the gradient by up to a quarter, or by 0.04 × 10²¹ V/m² where it is small.", "The remaining notes are on the crystal's structure and ground state.", "The crystal's relaxation moved far from the starting structure."]}, "run_times": {"this_property": ["r²SCAN single point with electric field gradients, 2 runs (14 atoms): 15 s (384 k-points) and 19 s (864 k-points) on 16 vCPUs (AMD EPYC).", "r²SCAN single point (14 atoms, 384 k-points): 34 s on 16 vCPUs (Intel Xeon).", "Together these used 18 vCPU-minutes."]}}